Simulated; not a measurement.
{"formula": "SrMnPuO6", "space_group": "P-31c", "property": "band gap", "method": {"name": "HSE06, without phonons or spin–orbit coupling", "program": "dft", "known_error": "We have no test on such magnets, and in our tests on four magnetic dioxides of actinides HSE06 missed the measured gap by 0.3 eV on average."}, "notes": ["The least direct gap is taken within one spin.", "HSE06's band edges were sought on its k-mesh, at points where the ground state's bands lie at or near their edges, and where its own levels pointed to a narrower gap. So a place that symmetry doesn't fix is usually taken from those bands, and is only rough.", "Excitations within a partly filled d shell can absorb light far below this gap.", "Spin–orbit coupling, which is left out, splits a partly filled f shell, and may change this gap markedly.", "Coordinates of k are in the reciprocal axes of the conventional cell.", "The remaining notes are on the crystal's structure and ground state.", "A partly filled 5f shell has several states in r²SCAN, and a calculation can end in one that is up to 0.1 eV per atom above the lowest, with another gap and another ranking of the magnetic orders.", "r²SCAN puts the filled 5f levels of plutonium too high and the empty ones too low, so the real gap may be much wider than r²SCAN's, as it was by 1.5 to 2 eV in our tests of three dioxides.", "r²SCAN can choose the wrong magnetic order, or give one to a crystal that really has none."], "caution": "The crystal's structure or ground state is in some doubt; see the notes after the results.", "values": {"band_gap_eV": 2.61, "gap_type": "indirect, but nearly direct", "valence_top_at": "near k = (0.6, −0.3, 0.5)", "conduction_bottom_at": "M", "least_direct_gap_eV": 2.64, "least_direct_gap_at": "M", "band_gap_with_spin_orbit_eV": null}, "structure": {"cell": {"a": 5.268, "c": 10.683}, "sites": [["Sr", "2b", 0, 0, 0], ["Mn", "2c", "1/3", "2/3", 0.25], ["Pu", "2d", "2/3", "1/3", 0.25], ["O", "12i", 0.0222, 0.382, 0.1498]], "relaxed_in": "r²SCAN", "starting_structure": "a calculated one from the Alexandria database"}, "ground_state": {"method": "r²SCAN", "program": "dft", "energy_above_hull_meV_per_atom": 62, "band_gap_eV": 0.89, "band_gap_with_spin_orbit_eV": 0.81, "magnetic_order": "ferromagnetic", "kind_of_order_is_decided_in_this_method": false}, "notes_on_the_results": {"notes": ["Both edges belong to the majority spin.", "HSE06 with spin–orbit coupling isn't set up here for magnets. The change that the coupling makes in r²SCAN would leave a gap of 2.53 eV, but what it does to this partly filled shell there needn't hold in HSE06.", "The remaining notes are on the crystal's structure and ground state.", "The ground state's moments on plutonium are the spins alone, without the orbital moments that spin–orbit coupling brings. The real moments on plutonium, and their order, may be quite different, or they may vanish.", "The magnetic order is undecided, since the lowest states are too close to rank with confidence.", "A distortion to a lower symmetry strains the crystal by up to 0.5% and shifts atoms by up to 0.05 Å, which is averaged out in the structure that is given."]}, "run_times": {"this_property": ["HSE06 single point with band energies, 2 runs (18 atoms, 30 k-points, bands at 6 k-points, spin-polarised): 6.5 to 7.5 min each on 16 vCPUs (Intel Xeon).", "PBEsol+U single point, 2 runs (18 atoms, 12 k-points, spin-polarised): 23 s to 2.9 min each on 4 vCPUs (Intel Xeon).", "PBEsol+U search for the lowest filling of the orbitals (18 atoms, 12 k-points, spin-polarised, light settings): 5.1 min on 4 vCPUs (Intel Xeon).", "Together these used 4.3 vCPU-hours."]}}